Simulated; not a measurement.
{"series": "The residual resistivity of Rh (fcc) with Mo on sites of Rh", "what_changes": "their number", "about": "These values are gathered from the members' own records, and the series may have further members that aren't given here. A pair of members is compared in the methods that have both. The methods disagree on it if two put it in opposite orders, each by more than any stated margin, and it's otherwise too close to tell if one is within that margin. Signs are counted likewise. A percentage is null where the mean size is within the margin. Agreement between methods doesn't show that they're right.", "quantities": [{"quantity": "the residual resistivity, in µΩ·cm", "methods_and_checks": ["The Kubo–Greenwood formula on plane-wave DFT in VASP, with our own extrapolation from an added scattering rate η to none, in three random supercells of about 200 sites, with their atoms at rest after relaxations by a learned potential and then PBEsol. The cells' scatter leaves a value unsure by several per cent or more, in all the methods alike, so close members' order is unsure. We didn't calculate whether a crystal would hold so much disorder. We compared about 680 of our results with about 3 defects for each 100 sites, in PBEsol, with the dilute limit by another method and program, which they needn't match exactly. In hosts with ample carriers, about 530 defects with no spin gave a median of 0.99 times that limit, with four fifths between 0.78 and 1.22 times, and all between 0.3 and 2.5. Another 70 weak scatterers, whose limit is under 5 µΩ·cm, gave 0.8 to 2.3 times, and 34 that were run with spin 0.2 to 1.9. In semimetals and other hosts with few carriers, 46 gave 0.1 to 3.3 times. That leaves out the cases that we call unresolved and ten whose guests lay in another place, and no larger amount was compared. The functionals share these errors, so their spread is no bound on them. This method narrowly passed its lab check on crystals. r²SCAN (or PBEsol, for three with moments) was off by a factor of 1.32 on average, where our limit for passing is 1.35, against the measured residual resistivities of 21 crystals with 2 to 26% of vacancies or solutes. It gave 0.6 to 1.3 times the measured value, but 3.5 times for one nitride whose perfect crystal is unstable. It put in the right order all ten pairs that differ only in amount, and whose measured values differ by over 20%. None had interstitials or exchanged atoms, and none was of NiAl, TiN, Ru, Mo, Rh or Ir."], "members": [{"member": "2.9 for each 100 of all its sites", "r²SCAN": 6.3, "PBEsol": 6.1, "LDA": 6.1}, {"member": "5.8 for each 100 of all its sites", "r²SCAN": 12.2, "PBEsol": 11.9, "LDA": 11.8}, {"member": "12.0 for each 100 of all its sites", "r²SCAN": 25.2, "PBEsol": 24.2, "LDA": 24.0}], "agreement": {"margin": 2.0, "all methods": {"on_each_member's_sign": {"agree": 3, "disagree": 0}, "on_each_pair's_order": {"agree": 3, "disagree": 0}}, "PBEsol against r²SCAN": {"on_each_member's_sign": {"agree": 3, "disagree": 0}, "on_each_pair's_order": {"agree": 3, "disagree": 0}, "mean_difference": -0.5, "mean_absolute_difference_as_percent_of_the_mean_size": 3.4, "mean_absolute_difference_in_changes_between_members_as_percent_of_their_mean_size": 4.2}, "LDA against r²SCAN": {"on_each_member's_sign": {"agree": 3, "disagree": 0}, "on_each_pair's_order": {"agree": 3, "disagree": 0}, "mean_difference": -0.6, "mean_absolute_difference_as_percent_of_the_mean_size": 4.1, "mean_absolute_difference_in_changes_between_members_as_percent_of_their_mean_size": 5.3}}}]}